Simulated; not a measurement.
{"formula": "Ti2PtAu", "space_group": "P4/mmm", "property": "Mössbauer parameters", "of": {"nucleus": "197Au"}, "method": {"name": "r²SCAN", "program": "dft", "known_error": "Those of linear gold(I) were 11 to 38% too small, and those of square-planar gold(III) up to 1.9 mm/s off, most of all where the measured one is near zero. These runs use the DFT code's usual PAW data, as the ground state did."}, "notes": ["The hyperfine field rests on the calculated magnetic order, leaves out its orbital and dipolar parts, which can be as large, and isn't given as a value. It has hardly been tested at this nucleus, and may be several times off.", "Spin–orbit coupling is left out, which can move the gradients at and beside Pt and Au. In our tests it moved some heavy elements' by next to nothing, and Bi's in Bi₂Se₃ by over half.", "The gradients are those of the magnetic state, whose order, uneven filling of the orbitals or slight distortion can give a site a gradient or an asymmetry that the structure's symmetry forbids.", "The line was fitted to shifts from −1.47 to +2.45 mm/s, so one outside that range may be further off.", "The remaining notes are on the crystal's structure and ground state.", "r²SCAN can give a metal moments that are too large, or that the real one lacks, and can choose the wrong order."], "values": {"sites": {"Au": {"isomer_shift_mm_per_s": null, "quadrupole_splitting_mm_per_s": -1.68, "Vzz_1e21_V_per_m2": -15.8, "asymmetry": 0, "Vzz_axis": "along c", "contact_hyperfine_field_T": null}}}, "structure": {"cell": {"a": 2.855, "c": 7.901}, "sites": [["Ti", "2g", 0, 0, 0.2406], ["Pt", "1c", 0.5, 0.5, 0], ["Au", "1d", 0.5, 0.5, 0.5]], "relaxed_in": "r²SCAN", "starting_structure": "a calculated one from the Alexandria database"}, "ground_state": {"method": "r²SCAN", "program": "dft", "energy_above_hull_meV_per_atom": 42, "magnetic_order": "antiferromagnetic"}, "notes_on_the_results": {"notes": ["The parameters are for atoms at rest. Velocities are for the γ ray of 77.3 keV. The splitting has the sign of eQVzz, for the ground level's tabulated quadrupole moment Q of +547 mb (Stone, IAEA, INDC(NDS)-0833, 2021).", "At Au the isomer shift comes out as +4.27 mm/s.", "At Au the calculation gives a contact hyperfine field of zero.", "By Löwdin's projections in the DFT code, Au's d orbitals hold 9.58 electrons, and dxy + dx²−y² − (dxz + dyz)/2 − dz² is +0.04, with z along the axis of Vzz. These counts move charge from anions to cations, so they compare only between sites with like neighbours, and to about 0.03 electron. A positive imbalance makes Vzz more positive, but uneven p orbitals, which aren't counted, often outweigh it.", "The isomer shift is against a source in Pt, from the density at the nucleus by a straight line that is fitted to the measured shifts of 12 sites. It misses those by nearly a fifth of their range, so the shift isn't given as a value."]}, "run_times": {"this_property": ["r²SCAN single point with electric field gradients (4 atoms, 15,680 k-points, spin-polarised): 2.6 min on 16 vCPUs (Intel Xeon).", "r²SCAN single point with electric field gradients on a coarser k-mesh as a check (4 atoms, 6,174 k-points, spin-polarised): 4.1 min on 4 vCPUs (Intel Xeon).", "r²SCAN single point (4 atoms, 3,240 k-points, spin-polarised): 2.2 min on 4 vCPUs (AMD EPYC).", "Together these used 67 vCPU-minutes."]}}